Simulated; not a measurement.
{"formula": "Sr4CaAu2O8", "space_group": "I4/mmm", "property": "dielectric response", "method": {"name": "r²SCAN perturbation theory, at 0 K", "program": "dft", "known_error": "In our tests against measurements, in r²SCAN, electronic permittivities under 5, in transition metals' compounds, were typically 10% off (4 crystals), and static ones under 20 were 4% off (85, mostly measured at room temperature)."}, "notes": ["The indices and the reflectance, at normal incidence, hold well below the gap and above the vibrations, and the polarisability is by Clausius and Mossotti's relation. A single permittivity is a mean over directions, and the single index and the reflectance follow from the mean electronic permittivity. The principal indices are listed lowest first, and the birefringence is their spread.", "Tensors have x along a and y in the plane of a and b, and a Born tensor is that of the atom at its site's listed position, with a row for each direction of the field.", "The listed frequencies are harmonic, at Γ and transverse, with each degenerate set given once. Stability away from Γ wasn't calculated.", "The values leave out spin–orbit coupling.", "The remaining notes are on the crystal's structure and ground state.", "In our tests on compounds of Rh, Ir, Pd, Pt or Au with oxygen or a halogen, the gap in r²SCAN was typically 30 to 50% narrower than HSE06's, which may itself be too wide."], "values": {"static_permittivity": 19.2, "electronic_permittivity": 4.34, "ionic_permittivity": 14.9, "refractive_index": 2.08, "principal_refractive_indices": [1.983, 2.133, 2.133], "birefringence": 0.149, "reflectance_below_the_gap": 0.124, "electronic_polarisability_Å3_per_formula_unit": 27.6, "static_permittivity_tensor": [[19.9, 0, 0], [0, 19.9, 0], [0, 0, 17.9]], "electronic_permittivity_tensor": [[4.55, 0, 0], [0, 4.55, 0], [0, 0, 3.93]], "born_charges_e": [{"site": "Sr", "mean": 2.51, "tensor": [[2.39, -0.99, 0], [-0.99, 2.39, 0], [0, 0, 2.74]]}, {"site": "Ca", "mean": 3.19, "tensor": [[3.54, 0, 0], [0, 3.54, 0], [0, 0, 2.48]]}, {"site": "Au", "mean": 1.31, "tensor": [[2.03, 0, 0], [0, 2.03, 0], [0, 0, -0.13]]}, {"site": "O", "mean": -1.98, "tensor": [[-1.64, 0, 0], [0, -2.64, -0.18], [0, -0.12, -1.65]]}], "infrared_active_frequencies_cm-1": [77, 88, 122, 165, 194, 289, 346, 366, 525, 542], "permittivity_that_each_adds": [2.58, 5.68, 0.72, 1.41, 1.4, 1.36, 0.96, 0.0, 0.76, 0.0], "other_optical_frequencies_cm-1": [91, 92, 98, 109, 117, 155, 159, 175, 239, 244, 259, 303, 333, 338, 360, 371, 451, 500, 508, 530, 586], "highest_polar_longitudinal_frequency_cm-1": 610}, "structure": {"cell": {"a": 8.222, "c": 6.491}, "sites": [["Sr", "8h", 0.2765, 0.2765, 0], ["Ca", "2a", 0, 0, 0], ["Au", "4d", 0, 0.5, 0.25], ["O", "16n", 0, 0.2533, 0.2351]], "relaxed_in": "r²SCAN", "starting_structure": "a calculated one, made by putting other elements into a structure from the Materials Project or the Crystallography Open Database and relaxing it with the learned potential PET-OMat"}, "ground_state": {"method": "r²SCAN", "program": "dft", "energy_above_hull_meV_per_atom": 42, "magnetic_order": "none"}, "notes_on_the_results": {"notes": ["Of the 14.9 that the ions add to the mean permittivity, 5.68 comes from the vibration at 88 cm⁻¹ (kinetic energy 41% Sr, 40% Ca and 16% Au), 2.58 from that at 77 cm⁻¹ (94% Ca) and 1.41 from that at 165 cm⁻¹ (68% Sr and 22% Au). The polar vibrations' mean frequency, weighted by what each adds and taken over inverse squares, is 105 cm⁻¹.", "The lowest optical vibration's kinetic energy is 94% Ca, and the highest one's 100% O.", "The structure's symmetry forbids piezoelectricity."]}, "run_times": {"this_property": ["r²SCAN DFPT Γ-point phonons, permittivity and Born charges with their ground state (15 atoms, 96 k-points, further k-points of its own for the field's response): 2.2 min on 16 vCPUs (Intel Xeon)."]}}